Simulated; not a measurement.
{"formula": "VAgAu4", "space_group": "Pmmm", "property": "relaxed structure and formation energy", "method": {"name": "r²SCAN", "program": "dft", "known_error": "On magnetic metals in our tests, it missed measured formation enthalpies by 0.08 eV per atom and volumes by 2% on average. Its competing phases and elements may have used any of our builds. Put on one zero, their energies agreed within 0.13 meV per atom in nine of ten, but about one magnetic run in fifty ended in another state."}, "notes": ["A learned potential took the relaxation's first steps, and DFT finished it. No distortion of lower symmetry was looked for, except any that an order of spins or orbitals brings, so the crystal may be unstable against one.", "The values with spin–orbit coupling rest on a further run, with no atom moved and the spins started along c. All the others leave it out.", "The hull is built from a list of measured and predicted phases of these elements, in the same method. Most of those were relaxed by a learned potential and then loosely by DFT, which in a few left the potential's cell as it was.", "In our tests the cohesive energies of 22 transition metals missed by 0.4 eV per atom on average, and a compound carries its elements' errors in proportion.", "The states at the Fermi level are averaged over about 0.1 eV.", "A label such as Au1 counts that element's sites, in the structure's order.", "The formation energy is relative to bcc V, fcc Ag and fcc Au.", "Our list of phases has no other structure of this formula, so none was compared.", "r²SCAN can give a metal moments that are too large, or that the real one lacks, and can choose the wrong order."], "structure": {"cell": {"a": 3.06, "b": 3.779, "c": 8.878}, "sites": [["V", "1a", 0, 0, 0], ["Ag", "1h", 0.5, 0.5, 0.5], ["Au", "2q", 0, 0, 0.3299], ["Au", "2t", 0.5, 0.5, 0.1581]], "relaxed_in": "r²SCAN", "before_relaxation": {"source": "a calculated one from the Alexandria database", "space_group": "Pmmm", "cell": {"a": 3.096, "b": 3.779, "c": 8.973}, "sites": [["V", "1a", 0, 0, 0], ["Ag", "1h", 0.5, 0.5, 0.5], ["Au", "2q", 0, 0, 0.3286], ["Au", "2t", 0.5, 0.5, 0.1565]]}}, "values": {"formation_energy_eV_per_atom": -0.087, "energy_above_hull_meV_per_atom": 30, "cohesive_energy_eV_per_atom": 3.63, "band_gap_eV": 0.0, "states_at_fermi_level_per_eV_per_atom": 0.44, "unenhanced_sommerfeld_coefficient_mJ_per_K2_per_mol_of_atoms": 1.05, "density_g_per_cm3": 15.31, "volume_Å3_per_atom": 17.12, "magnetic_order": "antiferromagnetic", "kind_of_order_is_decided_in_this_method": true, "net_moment_μB_per_formula_unit": 0.0, "formation_energy_with_spin_orbit_eV_per_atom": -0.095, "band_gap_with_spin_orbit_eV": 0.0, "states_at_fermi_level_with_spin_orbit_per_eV_per_atom": 0.44, "dimensions_of_bonding": 3, "is_polar": false, "nearest_neighbours_Å": {"Au–Au": 2.81, "V–Au": 2.81, "Ag–Au": 2.86}, "neighbours": {"V": "10 Au (8 at 2.81 and 2 at 2.93 Å) and 2 V at 3.06 Å [cuboctahedron]", "Ag": "10 Au (8 at 2.86 and 2 at 3.04 Å) and 2 Ag at 3.06 Å [cuboctahedron]", "Au1": "4 Ag at 2.86 Å, 7 Au (4 at 2.87, 1 at 3.02 and 2 at 3.06 Å) and 1 V at 2.93 Å [cuboctahedron]", "Au2": "7 Au (1 at 2.81, 4 at 2.87 and 2 at 3.06 Å), 4 V at 2.81 Å and 1 Ag at 3.04 Å [cuboctahedron]"}, "lowest_mixture_of_other_formulas": [{"formula": "VAu2", "space_group": "Immm", "share_of_atoms": 0.5, "formation_energy_eV_per_atom": -0.168, "structure_is_from": "the Materials Project"}, {"formula": "Ag2Au3", "space_group": "P4/m", "share_of_atoms": 0.278, "formation_energy_eV_per_atom": -0.071, "structure_is_from": "OQMD"}, {"formula": "AgAu3", "space_group": "Pm-3m", "share_of_atoms": 0.222, "formation_energy_eV_per_atom": -0.06, "structure_is_from": "the Materials Project"}], "energy_above_that_mixture_meV_per_atom": 30}, "run_times": {"relaxation_and_ground_state": ["The learned potential PET-OMat, first guess at the structure, which DFT may not use (6 atoms): 9 s on 4 vCPUs (AMD EPYC).", "r²SCAN single point, 16 runs (6 atoms): from 9 s (432 k-points, light settings) to 37 s (792 k-points, spin-polarised) on 4 vCPUs (AMD EPYC), summing to 5.2 min.", "r²SCAN single point, 16 runs (spin-polarised): from 10 s (12 atoms, 243 k-points, light settings) to 30 s (24 atoms, 128 k-points, light settings) on 16 vCPUs (AMD EPYC), summing to 4.2 min.", "r²SCAN relaxation, 3 runs (spin-polarised): from 17 s (6 atoms, 378 k-points, 9 steps) to 35 s (12 atoms, 500 k-points, 5 steps) on 16 vCPUs (AMD EPYC), summing to 75 s.", "r²SCAN single point with band energies (12 atoms, 500 k-points, bands at 202 k-points, spin-polarised): 45 s on 16 vCPUs (AMD EPYC).", "r²SCAN single point with density of states (12 atoms, 108 k-points, 864-point k-mesh for the density of states, spin-polarised): 19 s on 16 vCPUs (AMD EPYC).", "r²SCAN+SOC single point with density of states (12 atoms, 108 k-points, 864-point k-mesh for the density of states): 65 s on 16 vCPUs (AMD EPYC).", "Together these used 2.4 vCPU-hours."]}}